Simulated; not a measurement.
{"property": "core-level binding energies and their shifts (XPS)", "surface": "bare AlN(10-10)", "species": "ZrCl4 (zirconium tetrachloride), adsorbed whole. Its Zr is bonded to 2 N of the surface; 4 of its Cl are each bonded to 1 Al of the surface.", "structure_from": "r²SCAN+rVV10 in our DFT code relaxed it, after a search with a learned potential. It's the lowest structure found in which the adsorbate stays whole, and its reactions, which may lead lower, weren't searched for. In that functional it lies at -5.33 eV from the clean slab and the free adsorbate.", "series": ["Core levels after adsorption of compounds of Zr on bare AlN(10-10), changing the ligands", "Core levels after adsorption of the compounds MCl4 on bare AlN(10-10), changing the central atom M", "Core levels after adsorption of ZrCl4 on the bare nonpolar faces of hexagonal semiconductors, changing the compound", "Core levels after adsorption of ZrCl4 on AlN(10-10), changing how the surface is ended"], "slab": "The slab was cut from the bulk crystal, with 4 bilayers and a bare, relaxed back. The lowest 2 are held. Here its cell has 48 Al, 48 N, Zr and 4 Cl in all, on 0.93 nm², which makes 1.08 of the added species per nm².", "definition": "A binding energy is the energy that takes one electron out of that atom's core shell, with the other electrons relaxed and the nuclei held, as in the main line of an X-ray photoelectron spectrum (XPS). It counts from the clean face's vacuum level, with the substrate's own lines held where they are on the clean face, as spectra are aligned in practice. A measured spectrum counts from the sample's Fermi level, and so lies several eV lower, so it's the distances between the lines here, the substrate's included, that compare with one. A shift is this line less the other, so that a positive one is a higher binding energy. Its initial-state part is the change in the depth of the shell's Kohn–Sham level without a hole, and its final-state part is the rest, which is negative where the hole is better screened. Satellites, multiplets and vibrations are left out.", "method": "Plane-wave PAW DFT in VASP 6.6.1, in r²SCAN, HSE06 and PBEsol, all on that one structure, with a cutoff of 450 eV, real-space projectors, Gaussian smearing of 0.05 eV, the Γ point, and the Coulomb kernel cut off across the vacuum. The PAW files are Al_GW, N_GW, Zr_sv and Cl_GW. Each energy is the difference of two self-consistent total energies, with and without the hole (ΔSCF). The hole is spherical and has no spin, and the rest of the core is frozen. The runs have no spin. The electron leaves the slab. Our own classical correction turns the thin slab, with a hole in every cell, into a thick solid with one hole. It treats the hole as a charge in a layered dielectric (after Komsa and Pasquarello, Phys. Rev. Lett. 110, 095505, 2013), whose permittivity is the slab's own answer to a field in r²SCAN. With a hole the bands' fillings are held, with few or no empty bands, so VASP's warnings of too few bands and of their order are expected. The energy is minimised until a step gains under 3 meV, or for at most 16 steps (twice, if those still gain over 30), in PBEsol from the ground state's orbitals, and then in each other functional from the last one's. That aims at the state which grows out of the ground state, though where the hole pulls an empty level down, electrons can drift into it. Charges are Bader's, from critic2, and count the hole's own. They're only a rough guide to a shift, since a hole makes its atom's basin swell, and the border between two atoms of one element moves easily. So a species' gain of Bader electrons overstates what the hole draws from the slab, most of all where its atom is bonded to the surface. A bond here is a distance within about 0.4 Å of the sum of two covalent radii.", "scale": "The calculation gives only differences, so each functional is made to match one measured line of each element, which no shift depends on: Zr 3d5/2 at 178.8 eV from the Fermi level in zirconium (as given by the X-Ray Data Booklet), with HSE06 made to match r²SCAN on ZrCl4 gas instead; Cl 2p3/2 at 207.39 eV in HCl gas (as given by Beach, 1985); Al 2p3/2 at 72.7 eV from the Fermi level in aluminium (as given by Preobrajenski et al., 2021), with HSE06 made to match r²SCAN on AlCl3 gas instead; N 1s at 405.52 eV in NH3 gas (as given by Jana and Herbert, 2023). ", "known_errors": "Our lab check was on OH, water and small molecules on oxides, half of them on TiO₂. r²SCAN missed 14 measured shifts between two lines of one element in one sample by 0.30 eV on average, or 11% of their mean size (HSE06 by 0.31 eV and PBEsol by 0.29 eV), and by 1.1 at most, and had the right sign in 14 of the 14 of 0.2 eV or more. It missed 4 distances between lines of unlike elements by 0.34 eV on average, or 0.16% (HSE06 by 0.26 eV and PBEsol by 0.53 eV), and by 0.5 at most. That met our own marks. It had no case like this one, with such a species on this sort of substrate, so these values' errors may be larger. A transition metal's own line in a compound is less sure: r²SCAN missed 6 measured shifts of Ti, Cr, Fe and Co between gases by 0.45 eV on average, or 18% (HSE06 by 0.30 eV). The scale of Zr and Al is set in a metallic crystal, and carries over to other materials less well. On such scales r²SCAN's binding energies of gases were off from measurements by -0.1 to +0.1 eV for Sn, -1.2 to -0.3 eV for Ti, -1.1 to -0.3 eV for Cr, +0.3 to +0.4 eV for Fe and +0.2 to +0.9 eV for Co (at most 0.3%), and no other element was tested. A distance between such a line and another element's has that error too, and shifts between like compounds should be surer. On the molecules by which we chose the PAW files, r²SCAN's shifts differed on average from those of all-electron PySCF, whose whole core relaxes, by 0.05 eV for Zr (2%; 4 molecules; 0.05 eV in the final-state part alone), 0.09 eV for Cl (3%; 7 molecules; 0.03 eV in the final-state part alone), 0.15 eV for Al (6%; 6 molecules; 0.09 eV in the final-state part alone) and 0.04 eV for N (1%; 8 molecules; 0.02 eV in the final-state part alone). In tests on a few insulators and semiconductors, a line moved by 0.03 eV on average and 0.16 at most with the holes twice as far apart, at the same coverage (21 holes, in PBEsol); by 0.03 eV on average and 0.10 at most with a thicker slab (9 holes, in PBEsol); by 0.01 eV on average and 0.08 at most with a finer k-mesh (15 holes, in PBEsol); by 0.03 eV on average and 0.13 at most with a cutoff of 600 eV and exact projectors (9 holes, in r²SCAN). Between our thin slabs of one compound, the distance of the substrate's own lines from each other varies by up to about 0.4 eV (0.7 in SrTiO₃). No shift of a surface species from a free molecule was checked against measurements, and such a one also has the error of the face's vacuum level. The lines are for this coverage, and include the field of the species in the other cells. In three PBEsol tests outside metals, a quarter of the coverage moved a line by 0.14 to 0.37 eV, or 14 to 27% of the species' change to the vacuum level. A line also depends on its structure: bonds 0.02 Å shorter moved one molecule's Hf 4f by 0.22 eV.", "substrate": {"about": "Its own lines are of a hole on one atom near the clean slab's middle, which is only 4 Å under its outermost atoms, moved by their initial-state shifts to the mean of that element's atoms there.", "binding_energy_eV": {"Al 2p3/2": {"r²SCAN": 77.53, "HSE06": 77.4, "PBEsol": 77.48}, "N 1s": {"r²SCAN": 401.11, "HSE06": 401.12, "PBEsol": 401.35}}, "electronic_permittivity_in_the_slab's_middle_in_r²SCAN": 4.3, "change_of_the_vacuum_level_from_the_clean_face's_in_r²SCAN_eV": 0.26}, "lines": [{"line": "Zr 3d5/2", "atom": "Zr1", "which_is": "Zr in ZrCl4, bonded to 4 Cl, and to 2 N of the surface", "atoms_like_it_with_itself": 1, "bond_lengths_ang": {"Cl": [2.63, 2.63, 2.69, 2.69], "surface N": [2.09, 2.09]}, "height_over_the_clean_face's_outermost_heavy_atom_ang": 1.5, "rerun": "So r²SCAN and HSE06 were run again from r²SCAN's own ground state, which stops sooner, with less of that transfer, and those are the values here. Where a transfer is real, the first value may be the better one. PBEsol's correction for the images takes the new dipole too. At first r²SCAN gave 187.08 eV.", "doubt": "Its energy was slow to settle, probably as electrons drifted into a level that the hole pulls down. So every functional's value may include some or all of that transfer, and a measured line may be split, or lie higher. ", "binding_energy_eV": {"r²SCAN": 187.26, "HSE06": 187.28, "PBEsol": 186.85}, "shifts": [{"from": "free ZrCl4's Zr bonded to 4 Cl", "eV": {"r²SCAN": -2.09, "HSE06": -2.07, "PBEsol": -2.1}, "initial-state_part_in_r²SCAN_eV": -0.34, "final-state_part_in_r²SCAN_eV": -1.75}], "in_r²SCAN": {"bader_charge_without_and_with_the_hole_e": [2.33, 2.2], "species'_gain_of_bader_electrons_with_the_hole": 0.71, "correction_for_the_hole's_images_already_included_eV": 3.41}}, {"line": "Cl 2p3/2", "atom": "Cl2", "which_is": "Cl in ZrCl4, bonded to Zr, and to Al of the surface", "atoms_like_it_with_itself": 4, "bond_lengths_ang": {"Zr": [2.63], "surface Al": [2.35]}, "height_over_the_clean_face's_outermost_heavy_atom_ang": 2.1, "binding_energy_eV": {"r²SCAN": 204.4, "HSE06": 204.39, "PBEsol": 204.4}, "shifts": [{"from": "free ZrCl4's Cl bonded to Zr", "eV": {"r²SCAN": -1.59, "HSE06": -1.63, "PBEsol": -1.61}, "initial-state_part_in_r²SCAN_eV": -0.42, "final-state_part_in_r²SCAN_eV": -1.17}], "in_r²SCAN": {"bader_charge_without_and_with_the_hole_e": [-0.77, -0.03], "species'_gain_of_bader_electrons_with_the_hole": 0.22, "range_of_the_like_atoms'_initial-state_shifts_from_this_one_eV": [0.0, 0.13], "correction_for_the_hole's_images_already_included_eV": 3.61}}, {"line": "Al 2p3/2", "atom": "Al3", "which_is": "surface Al bonded to 3 N, and to Cl of the species", "atoms_like_it_with_itself": 2, "bond_lengths_ang": {"N": [1.78, 1.88, 1.9], "species Cl": [2.35]}, "height_over_the_clean_face's_outermost_heavy_atom_ang": 0.0, "binding_energy_eV": {"r²SCAN": 78.07, "HSE06": 77.97, "PBEsol": 77.97}, "shifts": [{"from": "the substrate's own line", "eV": {"r²SCAN": 0.53, "HSE06": 0.57, "PBEsol": 0.49}, "initial-state_part_in_r²SCAN_eV": 0.42, "final-state_part_in_r²SCAN_eV": 0.11}], "in_r²SCAN": {"bader_charge_without_and_with_the_hole_e": [2.39, 2.61], "correction_for_the_hole's_images_already_included_eV": 3.36}}, {"line": "Al 2p3/2", "atom": "Al4", "which_is": "surface Al bonded to 3 N, and to Cl of the species", "atoms_like_it_with_itself": 2, "bond_lengths_ang": {"N": [1.84, 1.85, 1.92], "species Cl": [2.28]}, "height_over_the_clean_face's_outermost_heavy_atom_ang": 0.0, "binding_energy_eV": {"r²SCAN": 78.78, "HSE06": 78.69, "PBEsol": 78.63}, "shifts": [{"from": "the substrate's own line", "eV": {"r²SCAN": 1.25, "HSE06": 1.29, "PBEsol": 1.15}, "initial-state_part_in_r²SCAN_eV": 1.16, "final-state_part_in_r²SCAN_eV": 0.09}], "in_r²SCAN": {"bader_charge_without_and_with_the_hole_e": [2.4, 2.62], "correction_for_the_hole's_images_already_included_eV": 3.39}}, {"line": "N 1s", "atom": "N5", "which_is": "surface N bonded to 3 Al, and to Zr of the species", "atoms_like_it_with_itself": 2, "bond_lengths_ang": {"Al": [1.88, 1.92, 1.95], "species Zr": [2.09]}, "height_over_the_clean_face's_outermost_heavy_atom_ang": 0.0, "binding_energy_eV": {"r²SCAN": 401.44, "HSE06": 401.49, "PBEsol": 401.67}, "shifts": [{"from": "the substrate's own line", "eV": {"r²SCAN": 0.33, "HSE06": 0.36, "PBEsol": 0.31}, "initial-state_part_in_r²SCAN_eV": 0.52, "final-state_part_in_r²SCAN_eV": -0.19}], "in_r²SCAN": {"bader_charge_without_and_with_the_hole_e": [-2.11, -1.65], "correction_for_the_hole's_images_already_included_eV": 3.41}}], "agreement_of_the_functionals": {"shifts_whose_sign_they_agree_on": 5, "shifts_whose_sign_they_disagree_on": 0, "their_mean_span": "0.07 eV, or 6% of the shifts' mean size"}, "clean_face's_top_atoms'_binding_energies_in_r²SCAN_eV": ["N bonded to 3 Al, 0.0 Å deep: 400.17", "Al bonded to 3 N, 0.2 Å deep: 78.31", "Al bonded to 4 N, 0.8 Å deep: 77.14", "N bonded to 4 Al, 0.8 Å deep: 401.69"], "structure": {"about": "In Å, with z along the outward normal. The atoms with lines are numbered, and the rest of the species and the slab's nearest atoms follow.", "cell_ang": [[10.556, 0.0, 0.0], [-4.685, 8.773, 0.0], [0.0, 0.0, 22.0]], "atoms": ["Zr1 0.00 0.00 0.00", "Cl2 0.48 2.52 0.60", "Al3 -2.78 1.92 -1.52", "Al4 -0.38 -2.60 -1.55", "N5 -1.13 -0.83 -1.55", "Cl -0.44 -2.55 0.72", "Cl 2.36 -1.05 0.72", "Cl -2.36 1.01 0.60", "N -3.63 3.49 -1.55", "N -1.48 -3.83 -2.36", "N 1.27 -2.38 -2.37", "Al -0.22 0.40 -2.63", "N -3.79 0.56 -2.35", "N -1.08 2.03 -2.37", "Al -2.91 -1.11 -2.29", "N 1.32 0.47 -1.55", "Al 2.37 -1.13 -1.55", "Al -0.05 3.38 -1.52", "Al -2.51 4.71 -2.31", "Al -5.26 3.25 -2.29", "Al -1.75 -3.29 -4.19", "Al 1.00 -1.87 -4.19", "Al -4.09 1.11 -4.18", "Al -1.39 2.60 -4.18", "N 0.10 -0.19 -4.30", "N -2.63 -1.61 -4.15", "Al 5.05 0.46 -1.71", "Al -3.19 -3.94 -1.71", "N -3.98 -2.37 -1.53", "N -4.23 -5.32 -2.35", "N 4.00 -0.90 -2.36", "N -0.88 4.95 -1.55"]}, "run_times": ["the ground state of a slab in VASP, in PBEsol and then r²SCAN and then HSE06, with its answer to a field (101 atoms): 513 s on 16 vCPUs (AMD EPYC).", "a core hole of a slab in VASP, in PBEsol and then r²SCAN and then HSE06, 5 runs (101 atoms): 284 to 593 s each on 16 vCPUs (AMD EPYC).", "a core hole of a slab in VASP, in r²SCAN and then HSE06 (101 atoms): 407 s on 16 vCPUs (AMD EPYC)."]}